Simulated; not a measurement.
{"formula": "Sr5GeBi2", "space_group": "Pnma", "property": "effective masses", "method": {"name": "r²SCAN+rVV10 without spin–orbit coupling or phonons, as the bare bands' conductivity masses, averaged over each edge's carriers at 300 K", "program": "The DFT code and BoltzTraP2 26.3.1", "known_error": "Without spin–orbit coupling, masses in compounds of Tl, Pb, Bi, Po or At can be far off, and in our tests on two lead chalcogenides were about four times the measured ones or more."}, "notes": ["A carrier's mass is the harmonic mean over directions.", "The distance to the next band is the least at one k-point, among the states within 0.1 eV of the edge.", "Spin–orbit coupling on its heavy atoms can change the masses markedly.", "The remaining notes are on the crystal's structure and ground state.", "The ground state's band edges weren't searched for again with spin–orbit coupling, so its gap with that may be too wide. The ground state's two gaps alone don't show whether spin–orbit coupling has inverted the bands.", "Without spin–orbit coupling, the gap in r²SCAN+rVV10 of a compound of Pb, Bi or Po can be far wider than the real one, as it is in PbTe and Bi₂Te₃.", "With spin–orbit coupling a gap in r²SCAN+rVV10 is usually too narrow, unless the bands are inverted, so it needn't be nearer the real one than the gap without."], "caution": "Some of these results are doubtful; see the notes after them.", "structure": {"cell": {"a": 13.692, "b": 9.987, "c": 8.565}, "sites": [["Sr", "4c", 0.0003, 0.25, 0.0542], ["Sr", "4c", 0.1936, 0.25, 0.6524], ["Sr", "4c", 0.2859, 0.25, 0.1758], ["Sr", "8d", 0.0807, 0.5256, 0.3299], ["Ge", "4c", 0.0066, 0.25, 0.4458], ["Bi", "8d", 0.1691, 0.0053, 0.9491]], "relaxed_in": "r²SCAN+rVV10", "starting_structure": "a guess, made by putting other elements into another crystal's structure, and relaxing or resizing it with learned potentials"}, "values": {"electron_mass_mₑ": 0.18, "electron_masses_by_direction_mₑ": {"along b": 0.12, "along a": 0.2, "along c": 0.29}, "electron_density_of_states_mass_mₑ": 0.16, "effective_density_of_conduction_states_at_300_K_per_cm3": 1.6e+18, "conduction_bottom_at": "Γ", "distance_to_the_next_conduction_band_eV": 0.11, "hole_mass_mₑ": 0.79, "hole_masses_by_direction_mₑ": {"along a": 0.34, "along c": 1.6, "along b": 3.9}, "hole_density_of_states_mass_mₑ": 1.6, "effective_density_of_valence_states_at_300_K_per_cm3": 4.9e+19, "valence_top_at": "Γ", "distance_to_the_next_valence_band_eV": 0.0}, "ground_state": {"method": "r²SCAN+rVV10", "program": "dft", "energy_above_hull_meV_per_atom": 0, "magnetic_order": "none"}, "notes_on_the_results": {"notes": ["Spin–orbit coupling may invert these bands, which would make these masses false."]}, "run_times": {"this_property": ["r²SCAN+rVV10 single point with band energies, 7 runs (32 atoms, 24 k-points): from 13 s (bands at 1 k-point) to 3.4 min (bands at 174 k-points) on 16 vCPUs, summing to 14 min.", "BoltzTraP2, band interpolation and Boltzmann transport (32 atoms, 12 bands, 466 irreducible k-points): 5 s on 4 vCPUs (AMD EPYC).", "Together these used 3.7 vCPU-hours."]}}